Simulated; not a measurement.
{"formula": "Ba2LaAg5S6", "space_group": "C2/m", "property": "point defect", "of": {"defect": "Ag on Ba's site"}, "method": {"name": "HSE06 supercell at one k-point, with the atoms held where r²SCAN left them after a search in PBEsol, and corrected for its size", "program": "VASP 6.6.1, with our DFT code for the band gap and the permittivities, and pydefect 0.10.1 for the correction"}, "notes": ["Charges from +1 to −3 were calculated, in a supercell of 56 atoms whose images lie 9.5 Å apart. There, at one mean-value k-point, away from Γ, VASP relaxed 17 defect structures with PBEsol, and then, with r²SCAN, the best at each charge that the defect held. A relaxation stops, often at its first step in the second functional, once it is predicted to gain under 4 meV more in the first or 8 meV in the second, and that gain is counted. One that runs out of steps may have up to 50 meV left. The size correction (after Kumagai and Oba) uses a static permittivity of 13.2 to 14.9 by axis.", "VASP then ran HSE06 on four of the defect's structures and on the perfect cell, with the atoms held. Those are the states that were stable in r²SCAN or might become so, with any other spin that lay lowest in PBEsol but that neither of the two could hold, and the hybrid hasn't tested any other charge. The valence-band top is the perfect cell's highest level, moved by r²SCAN's step from its k-point to the true top, and the gap of 2.3 eV is HSE06's by our DFT code.", "Where Ag has a partly filled d or f shell, its levels are less sure, since its structures and spins come from semilocal functionals, and a hybrid too can misplace such a shell. Much of the conduction-band bottom lies on La, whose 4f levels r²SCAN misplaces, so the defect's levels are less sure than usual.", "Only the nearest neighbours are listed, so longer bonds may be left out.", "A shallow level's depth isn't the hybrid's own, since the model takes its mass and permittivity from the study in r²SCAN.", "The remaining notes are on the crystal's structure and ground state.", "r²SCAN puts Cu's and Ag's filled d levels too high, so such a compound's gap is typically 0.6 to 1.1 eV too narrow, and can close."], "caution": "Some of these results are doubtful; see the notes after them.", "values": {"host_band_gap_eV": 2.25, "stable_charges": [0, -1], "transition_levels": [{"charges": "0/-1", "above_valence_band_eV": 0.06, "below_conduction_band_eV": 2.19, "kind": "shallow acceptor"}]}, "structure": {"cell": {"a": 14.033, "b": 4.266, "c": 11.261, "beta": 94.75}, "sites": [["Ag", "2a", 0, 0, 0], ["Ag", "4i", 0.0195, 0, 0.2533], ["Ag", "4i", 0.3563, 0, 0.0358], ["Ba", "4i", 0.251, 0, 0.709], ["La", "2d", 0, 0.5, 0.5], ["S", "4i", 0.1322, 0, 0.4477], ["S", "4i", 0.1581, 0, 0.0996], ["S", "4i", 0.414, 0, 0.2574]], "relaxed_in": "r²SCAN", "starting_structure": "a measured one from the Crystallography Open Database"}, "ground_state": {"method": "r²SCAN", "program": "our DFT code", "energy_above_hull_meV_per_atom": 0, "magnetic_order": "none"}, "notes_on_the_results": {"notes": ["As the Fermi level rises through the gap, the defect's charge goes from 0 to −1. (0/−1) is shallow: no deeper state of its hole was found, and a hydrogen-like model with a calculated band mass of 0.94 free-electron masses binds it by roughly 0.064 eV. No positive state was found to be stable in the gap (though +1 misses by only 0.03 eV).", "Counting from the valence-band top, the study from r²SCAN's energies, in the same gap, has (0/−1) shallow, about 0.064 eV from the valence-band top by a hydrogen-like model.", "At a charge of −1, it has 3 S at 2.56 to 2.62 Å and 1 Ag at 2.95 Å, where Ba had 7 S at 3.19 to 3.29 Å and 4 Ag at 3.85 Å (of which 3 Ag are now 4.73 to 4.88 Å away and 4 S are now 3.97 to 4.17 Å away), and lies 1.3 Å off the site.", "In HSE06 some of the charge is in a band at a charge of 0, so that state is left out.", "These further numbers aren't settled. A state at a charge of 0 isn't counted, since some of the charge is in a band. If it is counted, then by HSE06's own states, at +1, 0, −1 and −2, (0/−1) lies 0.22 eV above the valence-band top. The energy of so spread a hole depends on the cell. At its one k-point, the perfect crystal's highest filled level lies 0.10 eV below the valence-band top, and the hole gains up to 0.10 eV by exchange with itself."], "on_the_method": {"known_error": "This sort of defect wasn't checked systematically, but donors' levels deeper than 0.1 eV were 0.3 eV from measured ones on average, and anion vacancies' 0.5 eV."}}, "run_times": {"this_property": ["Our DFT code, r²SCAN single point (14 atoms, 36 k-points): 9 s on 4 vCPUs (AMD EPYC 9R45).", "Our DFT code, HSE06 single point with band energies (14 atoms, 36 k-points, bands at 2 k-points): 2.4 min on 16 vCPUs (AMD EPYC).", "Our DFT code, r²SCAN single point with band energies (14 atoms, 60 k-points, bands at 4 k-points): 10 s on 4 vCPUs (AMD EPYC).", "Our DFT code, r²SCAN DFPT Γ-point phonons, permittivity and Born charges with their ground state (14 atoms, 60 k-points, further k-points of its own for the field's response): 69 s on 16 vCPUs (AMD EPYC).", "pydefect, finite-size charge corrections, 21 runs: 2 to 3 s each on 4 vCPUs (AMD EPYC), summing to 44 s.", "Its runs, timed or not, include those on the perfect crystal, and the semilocal search for the defect's structures."]}}